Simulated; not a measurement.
{"formula": "IrSi3P2", "space_group": "P1", "property": "relaxed structure and formation energy", "method": {"name": "r²SCAN", "program": "dft", "known_error": "On compounds other than oxides and halides in our tests, it missed measured formation enthalpies by 0.06 eV per atom and volumes by 1.6% on average. Its competing phases and elements may have used one too. Put on one zero, their energies agreed within 0.13 meV per atom in nine of ten, but about one magnetic run in fifty ended in another state."}, "notes": ["The values with spin–orbit coupling rest on a further run, with no atom moved. All the others leave it out.", "The hull is built from a list of measured and predicted phases of these elements, in the same method. Most of those were relaxed by a learned potential and then loosely by DFT, which in a few left the potential's cell as it was.", "In our tests the cohesive energies of 22 transition metals missed by 0.4 eV per atom on average, and a compound carries its elements' errors in proportion.", "A label such as Ir1 counts that element's sites, in the structure's order.", "The formation energy is relative to fcc Ir, diamond Si and black P (measured enthalpies usually start from red P or else from white P, which lies higher).", "Our list of phases has no other structure of this formula, so none was compared."], "caution": "Some of these results are doubtful; see the notes after them.", "structure": {"cell": {"a": 5.12, "b": 5.512, "c": 7.581, "alpha": 94.83, "beta": 93.4, "gamma": 109.32}, "sites": [["Ir", "1a", 0, 0, 0], ["Ir", "1a", 0.1248, 0.2476, 0.3958], ["Si", "1a", 0.1921, 0.7263, 0.8242], ["Si", "1a", 0.339, 0.998, 0.2262], ["Si", "1a", 0.4796, 0.2811, 0.6398], ["Si", "1a", 0.6946, 0.6108, 0.0847], ["Si", "1a", 0.7762, 0.2468, 0.1703], ["Si", "1a", 0.8132, 0.8711, 0.4942], ["P", "1a", 0.3161, 0.3879, 0.8979], ["P", "1a", 0.4302, 0.6502, 0.3099], ["P", "1a", 0.6303, 0.965, 0.7504], ["P", "1a", 0.9207, 0.5218, 0.5714]], "relaxed_in": "r²SCAN", "before_relaxation": {"source": "a calculated one from the Alexandria database", "space_group": "P1", "cell": {"a": 5.145, "b": 5.534, "c": 7.607, "alpha": 94.86, "beta": 93.45, "gamma": 109.31}, "sites": [["Ir", "1a", 0, 0, 0], ["Ir", "1a", 0.1249, 0.2461, 0.3967], ["Si", "1a", 0.1929, 0.7252, 0.825], ["Si", "1a", 0.3395, 0.9952, 0.2272], ["Si", "1a", 0.4802, 0.279, 0.6406], ["Si", "1a", 0.6946, 0.6106, 0.0858], ["Si", "1a", 0.7755, 0.2464, 0.1711], ["Si", "1a", 0.8131, 0.8689, 0.495], ["P", "1a", 0.3163, 0.3862, 0.8989], ["P", "1a", 0.4294, 0.6475, 0.311], ["P", "1a", 0.6313, 0.9629, 0.7517], ["P", "1a", 0.9207, 0.5194, 0.572]]}}, "values": {"formation_energy_eV_per_atom": -0.429, "energy_above_hull_meV_per_atom": 84, "cohesive_energy_eV_per_atom": 5.08, "band_gap_eV": 0.63, "gap_is_direct": false, "least_direct_gap_eV": 1.04, "density_g_per_cm3": 5.61, "volume_Å3_per_atom": 16.69, "magnetic_order": "none", "formation_energy_with_spin_orbit_eV_per_atom": -0.423, "band_gap_with_spin_orbit_eV": 0.63, "least_direct_gap_with_spin_orbit_eV": 0.93, "dimensions_of_bonding": 3, "is_polar": true, "nearest_neighbours_Å": {"Si–P": 2.25, "Si–Si": 2.29, "Ir–Si": 2.36}, "neighbours": {"Ir1 and Ir2": "4 Si at 2.36 to 2.47 Å and 2 P at 2.42 to 2.54 Å", "Si1 and Si3": "3 P at 2.26 to 2.32 Å and 1 Ir at 2.41 to 2.47 Å [SiP₃, with angles of 93 to 120°]", "Si2": "1 P at 2.25 Å, 1 Si at 2.29 Å and 2 Ir at 2.37 Å", "Si4": "2 P at 2.25 and 2.28 Å, 1 Si at 2.32 Å and 1 Ir at 2.36 Å [1 more P at 3.39 Å]", "Si5": "2 Si at 2.29 and 2.32 Å and 2 Ir at 2.39 and 2.40 Å", "Si6": "3 P (1 at 2.26, 1 at 2.28 and 1 at 2.30 Å) and 1 Ir at 2.37 Å [SiP₃, with angles of 97, 99 and 103°]", "P1 and P2": "3 Si at 2.25 to 2.28 Å and 1 Ir at 2.42 to 2.43 Å", "P3 and P4": "3 Si at 2.27 to 2.32 Å and 1 Ir at 2.45 to 2.54 Å"}, "shortest_distances_of_other_pairs_Å": {"Ir–Ir": 3.13}, "lowest_mixture_of_other_formulas": [{"formula": "IrSi3P3", "space_group": "Cm", "share_of_atoms": 0.778, "formation_energy_eV_per_atom": -0.533, "structure_is_from": "our own calculations"}, {"formula": "Ir3Si5", "space_group": "P2_1/c", "share_of_atoms": 0.148, "formation_energy_eV_per_atom": -0.666, "structure_is_from": "the Materials Project"}, {"formula": "Si", "share_of_atoms": 0.074}], "energy_above_that_mixture_meV_per_atom": 84}, "notes_on_the_results": {"notes": ["DFT reaches this structure both by itself and after a learned potential has taken the relaxation's first steps. No distortion of lower symmetry was looked for, except any that an order of spins or orbitals brings, so the crystal may be unstable against one.", "With a gap as narrow as this crystal's, r²SCAN can put the wrong valley lowest, as it does in Ge.", "Through their 3 P, Si1, Si3 and Si6 each share corners with 6 Si (Si–P–Si 91 to 124°). Through its 1 P, Si2 shares corners with 2 Si (Si–P–Si 96 to 97°). Through its 2 P, Si4 shares corners with 4 Si (Si–P–Si 91 to 106°). That count leaves out Ir.", "No moments survive from a start with parallel spins.", "The band gap is indirect, from a point near k = (0.35, −0.64, 0.25) to Γ. The least direct gap lies at Γ. Here k is in the reciprocal axes of the conventional cell.", "At its size, the gap in r²SCAN is typically 20 to 40% too narrow, by our tests, and can be under half the real one."]}, "run_times": {"relaxation_and_ground_state": ["The learned potential PET-MAD, first guess at the structure, which DFT may not use (12 atoms): 8 s on 4 vCPUs (AMD EPYC).", "r²SCAN single point, 3 runs (12 atoms): from 15 s (60 k-points) to 25 s (48 k-points, spin-polarised) on 4 vCPUs, summing to 63 s.", "r²SCAN single point, 3 runs (12 atoms): from 13 s (216 k-points) to 17 s (240 k-points) on 16 vCPUs, summing to 47 s.", "r²SCAN relaxation, 3 runs (12 atoms): from 7 s (48 k-points, 5 steps) to 30 s (192 k-points, 8 steps) on 16 vCPUs (AMD EPYC), summing to 47 s.", "r²SCAN single point with band energies, 2 runs (12 atoms, 120 k-points): 7 s (bands at 22 k-points) and 21 s (bands at 374 k-points) on 16 vCPUs (AMD EPYC).", "r²SCAN+SOC single point with band energies (12 atoms, 60 k-points, bands at 14 k-points): 25 s on 16 vCPUs (Intel Xeon).", "Together these used 44 vCPU-minutes."]}}